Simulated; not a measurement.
{"formula": "ZrCo4Ag", "space_group": "F-43m", "property": "magnetocrystalline anisotropy and orbital moments", "method": {"name": "r²SCAN with spin–orbit coupling, by second variation with a local stand-in for r²SCAN's exchange–correlation kernel in the spins' response", "program": "dft", "known_error": "We haven't tested its orbital moments against measurements."}, "notes": ["Orbital moments are means over a site's atoms, within atomic spheres, in second variation, and positive where parallel to the atom's spin.", "The finest k-mesh has 512 points, with 56 empty bands and a smearing of 0.1 eV.", "The remaining notes are on the crystal's structure and ground state.", "r²SCAN puts the magnetic metals Cr, Fe and Co too low in energy beside many of their compounds, so one that has been made can seem unstable, most of all where that element is among its competing phases.", "r²SCAN can give a metal moments that are too large, or that the real one lacks, and can choose the wrong order."], "values": {"anisotropy_constant_MJ_per_m3": null, "spin_magnetisation_T": 0.85, "orbital_moments_μB": {"spins along a": {"Zr": -0.016, "Co": 0.085}}}, "structure": {"cell": {"a": 6.858}, "sites": [["Zr", "4a", 0, 0, 0], ["Co", "16e", 0.6257, 0.6257, 0.6257], ["Ag", "4c", 0.25, 0.25, 0.25]], "relaxed_in": "r²SCAN", "starting_structure": "a calculated one from the Alexandria database"}, "ground_state": {"method": "r²SCAN", "program": "dft", "energy_above_hull_meV_per_atom": 80, "magnetic_order": "ferromagnetic"}, "notes_on_the_results": {"notes": ["Spin–orbit coupling is added to the collinear state by second variation. In r²SCAN the spin moments within atomic spheres are Zr −0.44, Co 1.78, Ag −0.05 μB.", "The crystal and its order are cubic, so to second order in the coupling no direction is favoured. The fourth-order constant that is left isn't calculated. In a metal it is usually some hundredths of a MJ/m³, but can be much more where an atom has a large orbital moment."]}, "run_times": {"this_property": ["r²SCAN single point with force-theorem magnetic anisotropy (6 atoms, 8×8×8 k-mesh, spin-polarised): 44 s on 4 vCPUs (Intel Xeon)."]}}